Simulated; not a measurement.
{"formula": "CaVO3", "space_group": "R-3c", "property": "surface energy and work function", "of": {"face": "(0 1 -1 2)", "terminations": ["CaO, with O at 1.66 Å beneath it as cut", "O, with V at 0.22 Å beneath it as cut"]}, "method": {"name": "r²SCAN on a slab", "program": "dft", "known_error": "In our r²SCAN tests on four faces of Fe and Ni, work functions were 0.25 to 1.0 eV too low, and Fe's mean surface energy matched measurement; other magnets' are untested."}, "notes": ["The slab was started in the crystal's magnetic order, and no other was tried at the face.", "The surface stress is rough: in our test on one face of a metal, it went from 0.8 to 1.9 N/m with the mesh and the thickness.", "The moments are sizes, for each element's outermost atoms, however deep those lie. Each is within a sphere whose radius is about 0.4 of its atom's shortest bond, so a change in that bond at the face changes the value by that alone.", "The cut breaks 21.2 Ca–O (2.36 to 2.67 Å) and 7.1 V–O (1.91 Å) bonds per nm², besides 7.1 Ca–O (2.98 Å) contacts, for the two new faces together.", "The slab's two sides differ, so its energy and stress are their means, and any pair of numbers is in the order of the terminations.", "The slab's atoms weren't shaken in DFT, so any distortion that orders the orbitals at the face may have been missed. In our tests with a U on six faces whose ions have a choice of orbitals, shaking lowered two surface energies, by 12 and 23%.", "The slab is bare and stoichiometric. A learned potential (PET-OMat) chose its cut and starting positions, from which r²SCAN relaxed it, with its middle held. A reconstruction may have been missed, and no other thickness was tried.", "The remaining notes are on the crystal's structure and ground state.", "Without a U, r²SCAN can turn an insulating oxide or halide with moments into a metal.", "r²SCAN can give a metal moments that are too large, or that the real one lacks, and can choose the wrong order."], "caution": "Some of these results are doubtful; see the notes after them.", "structure": {"cell": {"a": 5.344, "c": 12.956}, "sites": [["Ca", "6a", 0, 0, 0.25], ["V", "6b", 0, 0, 0], ["O", "18e", 0.4416, 0, 0.25]], "relaxed_in": "r²SCAN", "starting_structure": "a calculated one from the Open Quantum Materials Database", "slab": {"atoms": 30, "thickness_A": 11.3, "surface_cell": {"a": 5.31, "b": 5.34, "gamma": 90.0}}}, "values": {"mean_surface_energy_J_per_m2": 1.22, "work_function_eV": [2.16, 4.29], "mean_tensile_surface_stress_averaged_over_directions_N_per_m": 1.2, "outer_atoms_move_out_from_slab_middle_A": [{"O": 0.0, "Ca": -0.23}, {"O": 0.01}], "moment_within_spheres_of_topmost_atoms_μB": [{"V": 0.78}, {"V": 0.75}], "their_moment_within_spheres_in_the_crystal_μB": [{"V": 0.82}, {"V": 0.82}]}, "ground_state": {"method": "r²SCAN", "program": "dft", "energy_above_hull_meV_per_atom": 8, "magnetic_order": "ferromagnetic", "kind_of_order_is_decided_in_this_method": false}, "notes_on_the_results": {"notes": ["Relaxed in a learned potential, the crystal itself gains a little by distorting, which may have lowered this surface energy by up to 0.07 J/m².", "In r²SCAN+U (U = 1 eV on V) the crystal has a gap of 0.16 eV. Here it's relaxed and cut without the U, which our slabs keep only for closed shells, or for magnets with a clear gap. The slab's d or f electrons may still have settled in other orbitals than the crystal's, which isn't checked directly.", "The remaining notes are on the crystal's structure and ground state.", "The crystal lies 8 meV per atom above another structure of this formula, one from the Materials Project in space group Pnma.", "The magnetic order is undecided, since the lowest states are too close to rank with confidence.", "The V ions lie on a symmetry axis and, by a rough count from the net moment, may have their d level partly filled, and no run started from a Jahn–Teller distortion that alternates from ion to ion. So r²SCAN could have missed a gap that needs such a distortion, or an order of the orbitals or charges."]}, "run_times": {"this_property": ["The learned potential PET-OMat, first guess at the structure, which DFT may not use (10 atoms): 8 s on 4 vCPUs (Intel Xeon).", "The learned potential PET-OMat, screening and relaxations of candidate slabs, 3 runs (at most 96 atoms): from 85 s (1 face) to 4.4 min (13 faces) on 16 vCPUs (AMD EPYC), summing to 7.7 min.", "r²SCAN relaxation in a fixed cell, 4 runs (spin-polarised, cell with vacuum): from 87 s (30 atoms, 49 k-points, 7 steps) to 12 min (60 atoms, 28 k-points, 10 steps) on 16 vCPUs, summing to 19 min.", "r²SCAN single point, 8 runs (spin-polarised): from 21 s (10 atoms, 1,815 k-points) to 3.7 min (60 atoms, 66 k-points, cell with vacuum) on 16 vCPUs (AMD EPYC), summing to 15 min.", "Together these used 11 vCPU-hours.", "These runs were for 4 cuts of its faces together."]}}